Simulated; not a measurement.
{"material": "amorphous SiO₂/largely crystalline HfO₂ with an oxide layer of 50% Ca and 50% Ce, at 10.9×10¹⁴ cations/cm²", "family": "thinner and thicker dipole layers between amorphous silica and largely crystalline hafnia", "design": {"dopant": "Ca", "codopant": "Ce", "share": 50, "cations": 12}, "added_cations_1e14_per_cm2": {"Ca": 5.44, "Ce": 5.44}, "method": "Learned potentials made this structure. NEP89 quenched the two films, and PET-MAD relaxed them, and then, with every mass set to 25 u, melted the middle of the stack at 5000 K, held it at 3200 K for 4.5 ps, cooled it to 1400 K in 9 ps and then to 100 K, and relaxed it. r²SCAN at 500 eV (PAW, Γ point, dipole correction) then relaxed it for up to 12 steps, towards 0.12 eV/Å. Atoms tagged 0 stayed where the potentials put them, and those tagged 2 moved as one body. The undoped stacks' and crystalline oxides' values were calculated beforehand in the DFT code, with the same PAW files. A threshold shift is the vacuum step of a blank, which is the same stack with a layer of HfO₂, less this stack's. The blank's layer has as many cations as this one. What HSE06 adds to the blank is taken from a blank with eight. No cell was tested for whether bonds still join the silica to the hafnia.", "check_against_measurements": "At this dose the method failed its check. With La, Al and Y, mean shifts from the blank were 0.37 V off, where predicting no shift gives 0.29, though the three came out in the measured order. From the stack with no layer, which wasn't the check's zero, they were 0.20 V off. The measured values were interpolated or scaled from other doses, and the other elements and quantities are unchecked at this one. No measured shift was compared for Ca. No measured shift was compared for Ce.", "limits": "There is no silicon channel, gate metal or fixed charge, and the layer was put at the interface by hand. The potentials have no explicit long-range electrostatics. PET-MAD's energies favour large dipoles more than r²SCAN's do, so it probably exaggerates differences between layers. The slab's free faces can set its gap. The melt's height is fixed by an assumed volume for each oxide, which the added thickness mostly repeats.", "note": "This is one small glass. Its step scatters from glass to glass by 0.6 to 1.2 V, depending on the layer, so only the mean of many is a prediction. A state's shares are as the DFT code divides it among the atoms, and another division would give other shares.", "zero_of_the_shifts": "The blank only adds HfO₂ to HfO₂, which should shift nothing, yet its vacuum step lies 0.41 ± 0.05 V from that of the stack with no layer, for an unknown cause. So the zero of these shifts is unsure by about that much, and those from the blank were mostly more negative than the measured ones.", "threshold_shift_of_all_cells_V": {"mean": -0.842, "standard_error": 0.06, "cells": 122, "mean_from_the_stack_with_no_layer": -0.416}, "r2SCAN": {"vacuum_step_hafnia_less_silica_eV": -1.251, "slab_gap_eV": 1.259, "highest_filled_state_shares": {"O": 0.93, "Si": 0.0, "Hf": 0.03, "Ca": 0.03, "Ce": 0.0}, "lowest_empty_state_shares": {"O": 0.04, "Si": 0.0, "Hf": 0.0, "Ca": 0.0, "Ce": 0.96}, "threshold_shift_V": -0.623, "largest_force_left_eV_per_angstrom": 0.1, "dopants": {"Ca": {"effective_coordination_number": 5.25, "oxygen_bond_angstrom": 2.352, "share_of_its_oxygens_on_Si": 0.39, "share_of_its_oxygens_on_Hf": 0.46}, "Ce": {"effective_coordination_number": 4.7, "oxygen_bond_angstrom": 2.192, "share_of_its_oxygens_on_Si": 0.46, "share_of_its_oxygens_on_Hf": 0.38}}, "Si_O_Si_bridges": 40, "oxygens_on_one_Si": 16, "O_O_bonds": 0}, "structure_from_the_learned_potentials": {"cell_angstrom": [10.5, 10.5, 30.0], "elements": "O O O O Si O O Si O Si O Si O O O O O Si Si O O Si Si Si O Si O O O Si O O O Si Si O O O Si O Si O O Si O Si O O Si O O O O O Si O O O O O O Si O Si Si O O O Si O O Si O O Hf O O O O O Hf O Hf Hf O O O Hf Hf O Hf Hf O O Hf Hf O O O O O O O O O Hf O O Hf Hf O O O O O O O Hf O O O Hf Hf Hf O Hf Hf O O O Hf O O O Hf O O O Hf O Hf O Hf O O Ca Ca Ce O Ca O O O Ce Ce O Ca O Ce O O O O O Ce Ca O O Ca O O O O Ce", "tags": "111010101100111010101010011111110101000001110000000000011001110011110001112212122212112122222111111122121221212212112121112111222212211221112122111111111111111111111111111111", "positions_angstrom": [[5.396, 4.411, 13.339], [7.74, 8.305, 9.637], [8.378, 0.743, 12.131], [5.884, 2.443, 5.485], [0.892, 2.8, 11.243], [0.564, 1.267, 5.4], [9.651, 3.263, 15.542], [8.22, 1.629, 8.285], [8.96, 6.025, 9.222], [5.792, 2.958, 12.736], [4.979, 0.571, 7.25], [3.121, 4.092, 7.667], [6.547, 8.834, 12.094], [0.541, 9.077, 9.912], [10.252, 9.243, 14.945], [8.508, 2.124, 5.245], [1.809, 2.568, 12.485], [9.2, 8.319, 5.862], [1.56, 8.143, 9.018], [8.0, 7.351, 5.256], [5.573, 0.801, 9.875], [5.835, 0.018, 8.503], [0.225, 8.922, 11.526], [1.862, 1.843, 8.762], [3.276, 1.653, 5.616], [4.49, 7.854, 8.996], [8.368, 2.102, 9.8], [3.272, 4.9, 9.062], [1.321, 7.898, 12.144], [2.345, 5.459, 10.268], [9.254, 8.244, 11.75], [1.36, 6.61, 9.585], [7.012, 6.582, 7.533], [7.658, 8.102, 11.251], [3.934, 6.487, 6.154], [3.076, 8.537, 9.525], [9.583, 1.3, 7.482], [5.411, 6.386, 5.46], [4.66, 1.943, 6.434], [0.157, 7.94, 5.213], [6.974, 6.236, 5.932], [7.367, 6.76, 14.19], [3.212, 1.81, 9.627], [8.415, 2.127, 11.429], [1.915, 0.639, 7.67], [9.534, 1.0, 5.878], [1.792, 3.168, 7.799], [2.84, 7.321, 5.295], [8.152, 7.243, 8.493], [7.395, 0.229, 8.097], [2.162, 9.77, 5.409], [4.149, 7.168, 7.596], [7.429, 4.682, 5.613], [3.195, 5.057, 6.38], [1.643, 8.293, 5.792], [0.516, 1.276, 14.65], [3.913, 5.96, 16.77], [9.048, 9.944, 5.611], [7.467, 2.858, 7.527], [2.346, 9.963, 14.279], [10.146, 5.586, 13.026], [4.301, 1.355, 10.719], [4.41, 3.12, 7.524], [1.981, 0.748, 6.025], [9.855, 1.713, 15.739], [0.74, 1.837, 9.923], [5.515, 8.988, 8.583], [9.802, 3.053, 11.692], [7.337, 3.072, 5.919], [9.196, 7.953, 7.465], [1.437, 8.235, 7.389], [0.736, 10.241, 14.118], [5.378, 0.898, 19.569], [0.333, 8.623, 21.167], [2.134, 0.474, 24.359], [0.381, 6.872, 24.784], [3.179, 5.88, 11.557], [2.137, 9.72, 22.775], [7.374, 0.554, 21.15], [5.634, 9.728, 22.772], [9.133, 0.475, 24.357], [5.634, 7.201, 22.972], [9.003, 9.888, 20.617], [5.634, 0.477, 24.356], [5.497, 5.924, 18.989], [8.221, 7.567, 16.807], [5.634, 1.951, 22.966], [7.243, 1.949, 19.698], [7.385, 8.314, 23.255], [7.384, 4.432, 24.728], [5.634, 5.727, 24.36], [0.385, 3.06, 23.257], [3.885, 4.431, 24.732], [0.442, 3.302, 20.942], [5.136, 4.531, 17.432], [0.231, 2.076, 19.005], [6.707, 9.351, 15.702], [3.794, 5.902, 20.961], [9.274, 8.564, 19.054], [6.826, 5.216, 16.738], [0.384, 4.43, 24.729], [9.134, 7.196, 22.963], [0.116, 0.587, 20.49], [7.387, 6.874, 24.782], [7.4, 8.489, 21.073], [7.385, 3.064, 23.255], [2.134, 7.193, 22.969], [0.461, 10.228, 12.469], [3.883, 8.312, 23.259], [9.207, 4.584, 20.657], [7.384, 9.682, 24.73], [0.382, 9.68, 24.726], [7.449, 3.268, 21.207], [2.134, 1.943, 22.968], [2.287, 1.186, 19.36], [3.836, 9.089, 20.971], [3.882, 6.873, 24.787], [5.492, 4.774, 20.706], [9.135, 1.946, 22.968], [4.53, 7.562, 13.706], [3.887, 3.226, 21.055], [2.201, 4.758, 20.538], [3.883, 3.063, 23.257], [2.004, 4.976, 17.003], [1.866, 6.145, 18.908], [1.92, 9.989, 20.586], [2.134, 5.723, 24.361], [5.633, 4.479, 22.774], [3.883, 1.623, 24.783], [3.885, 9.681, 24.732], [3.96, 2.246, 19.028], [7.383, 1.624, 24.781], [9.132, 9.724, 22.772], [10.382, 1.182, 17.21], [5.754, 9.73, 20.638], [9.135, 4.473, 22.771], [0.384, 1.621, 24.787], [9.334, 5.902, 19.037], [0.363, 7.291, 19.567], [1.812, 8.752, 19.098], [9.134, 5.726, 24.355], [8.907, 3.12, 19.112], [0.385, 8.309, 23.254], [2.136, 4.472, 22.776], [7.498, 6.461, 11.48], [3.761, 7.426, 19.066], [9.142, 4.689, 17.094], [7.389, 7.089, 19.046], [8.323, 0.45, 18.837], [9.693, 7.07, 14.697], [4.5, 2.534, 17.103], [3.327, 4.16, 18.776], [0.424, 5.86, 21.008], [3.232, 8.844, 12.578], [6.166, 7.264, 15.563], [4.774, 2.686, 11.484], [0.78, 3.859, 14.094], [1.179, 4.338, 10.617], [5.357, 6.185, 12.176], [5.87, 3.416, 19.146], [0.858, 3.721, 18.167], [0.457, 5.814, 16.128], [7.379, 5.708, 20.758], [3.799, 0.169, 11.696], [8.55, 9.684, 16.859], [7.052, 0.036, 13.696], [5.822, 8.623, 18.944], [7.279, 3.165, 12.026], [3.548, 1.917, 14.959], [2.429, 3.721, 15.563], [5.122, 6.984, 10.164], [5.592, 1.798, 13.824], [8.483, 0.875, 15.495], [9.546, 5.536, 11.176]]}, "structure_after_r2SCAN": {"cell_angstrom": [10.5, 10.5, 30.0], "elements": "O O O O Si O O Si O Si O Si O O O O O Si Si O O Si Si Si O Si O O O Si O O O Si Si O O O Si O Si O O Si O Si O O Si O O O O O Si O O O O O O Si O Si Si O O O Si O O Si O O Hf O O O O O Hf O Hf Hf O O O Hf Hf O Hf Hf O O Hf Hf O O O O O O O O O Hf O O Hf Hf O O O O O O O Hf O O O Hf Hf Hf O Hf Hf O O O Hf O O O Hf O O O Hf O Hf O Hf O O Ca Ca Ce O Ca O O O Ce Ce O Ca O Ce O O O O O Ce Ca O O Ca O O O O Ce", "tags": "111010101100111010101010011111110101000001110000000000011001110011110001112212122212112122222111111122121221212212112121112111222212211221112122111111111111111111111111111111", "positions_angstrom": [[5.445, 4.359, 13.352], [7.693, 8.276, 9.631], [8.113, 0.47, 11.934], [5.884, 2.443, 5.485], [0.894, 2.65, 11.245], [0.564, 1.267, 5.4], [9.233, 3.06, 15.276], [8.22, 1.629, 8.285], [8.98, 6.019, 9.172], [5.811, 2.919, 12.722], [4.979, 0.571, 7.25], [3.121, 4.092, 7.667], [6.34, 8.591, 12.015], [0.356, 8.913, 9.866], [10.12, 9.09, 14.747], [8.508, 2.124, 5.245], [1.858, 2.468, 12.465], [9.2, 8.319, 5.862], [1.461, 8.06, 9.0], [8.0, 7.351, 5.256], [5.594, 0.853, 9.855], [5.835, 0.018, 8.503], [0.028, 8.777, 11.47], [1.862, 1.843, 8.762], [3.276, 1.653, 5.616], [4.384, 7.874, 9.002], [8.401, 2.163, 9.797], [3.222, 4.829, 9.106], [1.163, 7.827, 12.138], [2.207, 5.36, 10.264], [9.069, 8.139, 11.822], [1.323, 6.516, 9.502], [7.012, 6.582, 7.533], [7.534, 7.941, 11.213], [3.934, 6.487, 6.154], [2.954, 8.539, 9.543], [9.583, 1.3, 7.482], [5.411, 6.386, 5.46], [4.66, 1.943, 6.434], [0.157, 7.94, 5.213], [6.974, 6.236, 5.932], [7.019, 6.643, 13.925], [3.203, 1.833, 9.642], [8.382, 1.9, 11.422], [1.915, 0.639, 7.67], [9.534, 1.0, 5.878], [1.792, 3.168, 7.799], [2.84, 7.321, 5.295], [8.152, 7.243, 8.493], [7.395, 0.229, 8.097], [2.162, 9.77, 5.409], [4.149, 7.168, 7.596], [7.429, 4.682, 5.613], [3.195, 5.057, 6.38], [1.643, 8.293, 5.792], [0.261, 1.164, 14.456], [3.542, 5.796, 16.475], [9.048, 9.944, 5.611], [7.467, 2.858, 7.527], [2.178, 9.942, 14.059], [9.812, 5.387, 12.736], [4.324, 1.393, 10.704], [4.41, 3.12, 7.524], [1.981, 0.748, 6.025], [9.512, 1.52, 15.474], [0.736, 1.726, 9.908], [5.431, 9.016, 8.675], [9.824, 2.683, 11.816], [7.337, 3.072, 5.919], [9.196, 7.953, 7.465], [1.437, 8.235, 7.389], [0.552, 10.138, 13.94], [4.966, 0.655, 19.216], [-0.08, 8.362, 20.826], [1.705, 0.198, 24.008], [-0.047, 6.597, 24.432], [3.016, 5.786, 11.573], [1.709, 9.445, 22.424], [6.96, 0.305, 20.805], [5.206, 9.452, 22.42], [8.704, 0.2, 24.006], [5.206, 6.925, 22.621], [8.59, 9.637, 20.293], [5.205, 0.202, 24.004], [5.092, 5.689, 18.674], [7.982, 7.326, 16.451], [5.205, 1.675, 22.614], [6.836, 1.697, 19.348], [6.956, 8.039, 22.904], [6.956, 4.157, 24.377], [5.205, 5.452, 24.009], [-0.043, 2.785, 22.906], [3.457, 4.156, 24.381], [0.024, 3.031, 20.626], [4.732, 4.302, 17.09], [-0.117, 1.877, 18.748], [6.415, 9.191, 15.565], [3.363, 5.642, 20.625], [8.87, 8.31, 18.735], [6.446, 5.079, 16.507], [-0.044, 4.155, 24.377], [8.706, 6.92, 22.611], [-0.304, 0.328, 20.152], [6.959, 6.599, 24.431], [6.973, 8.23, 20.715], [6.956, 2.789, 22.903], [1.706, 6.918, 22.618], [0.274, 10.164, 12.292], [3.454, 8.037, 22.908], [8.773, 4.326, 20.319], [6.956, 9.407, 24.379], [-0.046, 9.404, 24.375], [7.017, 3.003, 20.856], [1.706, 1.668, 22.616], [1.894, 0.946, 19.046], [3.418, 8.839, 20.598], [3.453, 6.598, 24.436], [5.052, 4.5, 20.359], [8.707, 1.671, 22.616], [4.293, 7.56, 13.586], [3.471, 2.967, 20.69], [1.785, 4.494, 20.193], [3.455, 2.788, 22.906], [1.646, 4.809, 16.717], [1.474, 5.925, 18.587], [1.506, 9.736, 20.232], [1.705, 5.448, 24.009], [5.205, 4.203, 22.422], [3.455, 1.348, 24.432], [3.457, 9.406, 24.381], [3.569, 1.997, 18.631], [6.954, 1.349, 24.43], [8.703, 9.448, 22.421], [9.98, 0.987, 16.953], [5.331, 9.488, 20.277], [8.706, 4.197, 22.42], [-0.045, 1.346, 24.435], [8.925, 5.65, 18.715], [-0.05, 7.029, 19.251], [1.367, 8.52, 18.741], [8.705, 5.451, 24.003], [8.519, 2.865, 18.789], [-0.044, 8.034, 22.903], [1.708, 4.197, 22.425], [7.339, 6.29, 11.29], [3.358, 7.19, 18.72], [8.711, 4.589, 16.717], [6.972, 6.836, 18.756], [7.89, 0.165, 18.491], [9.399, 6.969, 14.308], [4.139, 2.297, 16.744], [3.006, 3.954, 18.43], [0.01, 5.59, 20.674], [3.077, 8.804, 12.387], [5.868, 7.127, 15.409], [4.82, 2.755, 11.422], [0.416, 3.771, 13.944], [1.041, 4.211, 10.619], [5.205, 6.108, 12.132], [5.478, 3.167, 18.784], [0.568, 3.513, 17.94], [0.101, 5.572, 15.741], [6.964, 5.441, 20.431], [3.842, 0.223, 11.72], [8.326, 9.466, 16.608], [6.725, -0.163, 13.529], [5.419, 8.376, 18.585], [7.344, 3.05, 12.04], [3.193, 1.827, 14.404], [2.118, 3.55, 15.322], [4.936, 6.954, 10.163], [5.509, 1.72, 13.719], [8.218, 0.611, 15.141], [9.086, 4.982, 10.982]]}, "run_times": ["melt and quench of 2 cells with the learned potential PET-MAD, 64 runs (174 atoms): 2,897 to 6,172 s each on 4 vCPUs (AMD EPYC, Intel Xeon).", "r²SCAN relaxation, 128 runs (174 atoms): 492 to 6,508 s each on 16 vCPUs (AMD EPYC, Intel Xeon).", "HSE06 single point, 3 runs (174 atoms): 1,021 to 1,399 s each on 16 vCPUs (Intel Xeon)."]}